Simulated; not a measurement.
{"formula": "MnN2O2", "space_group": "P2_1/m", "property": "dielectric response", "method": {"name": "r²SCAN+rVV10 finite displacements for the vibrations and the Born charges, by forces and Berry phases, and HSE06 perturbation theory for the electronic permittivity, at 0 K, in its magnetic order", "program": "dft", "known_error": "In our tests of this method on magnetic insulators in which HSE06 gave a value, most of them with a U, the electronic permittivity was typically 5% from the measured one (12 crystals, whose mean errors reached 10%), and the static one typically 7% (15, many measured at room temperature, whose mean errors reached 21%), but no tested crystal was made of layers or chains."}, "notes": ["Perturbation theory here doesn't take r²SCAN with spin, so the electronic permittivity is HSE06's, on the same structure.", "The indices and the reflectance, at normal incidence, hold well below the gap and above the vibrations, and the polarisability is by Clausius and Mossotti's relation. A single permittivity is a mean over directions, and the single index and the reflectance follow from the mean electronic permittivity. The principal indices are listed lowest first, and the birefringence is their spread.", "Tensors have x along a and y in the plane of a and b, and a Born tensor is that of the atom at its site's listed position, with a row for each direction of the field. An element's sites are numbered in the structure's order.", "The listed frequencies are harmonic, at Γ and transverse, with each degenerate set given once, and a negative one is imaginary. Stability away from Γ wasn't calculated.", "The remaining notes are on the crystal's structure and ground state.", "Without a U, the gap in r²SCAN+rVV10 of a compound with moments on an open d shell can be several times too narrow.", "r²SCAN+rVV10 can choose the wrong magnetic order, or give one to a crystal that really has none."], "caution": "Some of these results are doubtful; see the notes after them.", "structure": {"cell": {"a": 4.908, "b": 2.889, "c": 10.897, "beta": 91.15}, "sites": [["Mn", "2e", 0.2502, 0.25, 0.0006], ["N", "2e", 0.2474, 0.25, 0.4358], ["N", "2e", 0.2506, 0.25, 0.3356], ["O", "2e", 0.5895, 0.25, 0.0864], ["O", "2e", 0.913, 0.25, 0.9133]], "relaxed_in": "r²SCAN+rVV10", "starting_structure": "a calculated one from the Alexandria database"}, "values": {"static_permittivity": null, "electronic_permittivity": 3.42, "ionic_permittivity": null, "refractive_index": 1.85, "principal_refractive_indices": [1.42, 2.019, 2.045], "birefringence": 0.625, "reflectance_below_the_gap": 0.089, "electronic_polarisability_Å3_per_formula_unit": 8.24, "static_permittivity_tensor": null, "electronic_permittivity_tensor": [[4.07, 0, -0.01], [0, 4.18, 0], [-0.01, 0, 2.02]], "born_charges_e": [{"site": "Mn", "mean": 4.2, "tensor": [[5.82, 0, 0.04], [0, 5.87, 0], [-0.01, 0, 0.92]]}, {"site": "N1", "mean": -0.03, "tensor": [[-0.02, 0, 0], [0, 0, 0], [0.01, 0, -0.07]]}, {"site": "N2", "mean": 0.03, "tensor": [[0.02, 0, 0], [0, 0, 0], [-0.01, 0, 0.07]]}, {"site": "O1", "mean": -2.12, "tensor": [[-2.99, 0, 0.03], [0, -2.94, 0], [0.03, 0, -0.45]]}, {"site": "O2", "mean": -2.07, "tensor": [[-2.83, 0, -0.07], [0, -2.92, 0], [-0.02, 0, -0.47]]}], "infrared_active_frequencies_cm-1": [-20, 31, 45, 64, 121, 423, 456, 471, 474, 630, 638, 2417], "permittivity_that_each_adds": null, "other_optical_frequencies_cm-1": [49, 62, 76, 132, 136, 203, 254, 390, 448, 519, 521, 540, 589, 616, 2415], "highest_polar_longitudinal_frequency_cm-1": 2417}, "ground_state": {"method": "r²SCAN+rVV10", "program": "dft", "energy_above_hull_meV_per_atom": 96, "magnetic_order": "antiferromagnetic", "kind_of_order_is_decided_in_this_method": false}, "notes_on_the_results": {"notes": ["Light that passes straight through the layers has indices of 2.019 and 2.045, which differ by 0.026.", "The static permittivity is too unsure to count as a result. A polar vibration, at 20i cm⁻¹, is too near zero to tell whether the crystal would distort, since for such a vibration a real frequency under 33 cm⁻¹ can't be told from an imaginary one. From the electrons and the real vibrations alone, the static permittivity would be 10.3 along b, and from 2.09 to 9.17 in the plane of a and c, with a mean of 7.18.", "The lowest optical vibration's kinetic energy is 88% N, and the highest one's 100% N.", "By site, the lowest vibration's kinetic energy is 88% N1.", "The structure's symmetry forbids piezoelectricity.", "For comparison, the crystal was relaxed again and calculated wholly in PBEsol, with a U of 3.9 eV on Mn, without dispersion forces. Its volume there is 21.0% larger. Its gap on the k-mesh is then 2.26 eV. That gives a mean electronic permittivity of 3.34 and no firm static one, with the lowest vibration at 18i cm⁻¹. That relaxation, and any run in PBEsol with phonons or Berry phases, count in this record's times, but not in its values.", "The remaining notes are on the crystal's structure and ground state.", "The crystal's relaxation began in space group C2/m with 5 atoms in the primitive cell, and didn't keep that symmetry.", "The magnetic order is undecided, since the lowest states are too close to rank with confidence.", "The gap depends on the order: in r²SCAN+rVV10 and on the same k-points, another state, with a net moment of 3.0 μB per formula unit, has a gap that is 0.35 eV narrower."]}, "run_times": {"this_property": ["r²SCAN+rVV10 finite-difference Γ-point phonons with their ground state (20 atoms, 60 k-points, spin-polarised): 5.8 min on 16 vCPUs (Intel Xeon).", "r²SCAN+rVV10 single point with Berry-phase polarisation, 21 runs (20 atoms, 90 k-points, spin-polarised): 15 to 63 s each on 16 vCPUs, summing to 12 min.", "HSE06 single point (20 atoms, 18 k-points, spin-polarised): 45 s on 16 vCPUs (Intel Xeon).", "HSE06 DFPT permittivity and Born charges with their ground state (20 atoms, 18 k-points, further k-points of its own for the field's response, spin-polarised): 5.8 min on 32 vCPUs (Intel Xeon).", "PBEsol+U single point (20 atoms, 36 k-points, spin-polarised): 23 s on 4 vCPUs (Intel Xeon).", "PBEsol+U relaxation, 3 runs (20 atoms, spin-polarised): from 15 s (28 k-points, 2 steps) to 41 s (36 k-points, 22 steps) on 16 vCPUs (Intel Xeon), summing to 76 s.", "PBEsol+U single point with band energies, 3 runs (20 atoms, 108 k-points, spin-polarised): from 18 s (bands at 30 k-points) to 40 s (bands at 45 k-points) on 16 vCPUs (Intel Xeon), summing to 83 s.", "PBEsol+U DFPT Γ-point phonons, permittivity and Born charges with their ground state (20 atoms, 42 k-points, further k-points of its own for the field's response, spin-polarised): 2.8 min on 16 vCPUs (Intel Xeon).", "Together these used 9.5 vCPU-hours."]}}